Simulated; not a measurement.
{"formula": "Sr3Ta2O2N4", "space_group": "I4/mmm", "property": "electric field gradients and quadrupole couplings", "method": {"name": "r²SCAN", "program": "our DFT code", "known_error": "In our tests on 74 crystals, 83 quadrupole couplings of various elements lay typically 10% from the measured ones, and within 25% four times in five, though small ones can be far off."}, "notes": ["The gradients are for atoms at rest. Vzz is the tensor's principal value of largest size. A coupling is the size of eQVzz/h, for the isotope's tabulated quadrupole moment Q (Stone, IAEA, INDC(NDS)-0833, 2021). A site's number counts its element's sites in the structure's order.", "Spin–orbit coupling is left out, which can move the gradients at and beside Ta. In our tests it moved some heavy elements' by next to nothing, and Bi's in Bi₂Se₃ by over half."], "caution": "Some of these results are doubtful; see the notes after them.", "values": {"sites": {"Sr1": {"Vzz_1e21_V_per_m2": -4.69, "asymmetry": 0.0, "isotope": "87Sr", "quadrupole_coupling_size_MHz": 34.6, "highest_NQR_line_MHz": 5.77}, "Sr2": {"Vzz_1e21_V_per_m2": -7.96, "asymmetry": 0.0, "isotope": "87Sr", "quadrupole_coupling_size_MHz": 58.7, "highest_NQR_line_MHz": 9.78}, "Ta": {"Vzz_1e21_V_per_m2": 54.6, "asymmetry": 0.0, "isotope": "181Ta", "quadrupole_coupling_size_MHz": 4188, "highest_NQR_line_MHz": 898}, "O": {"Vzz_1e21_V_per_m2": 0.45, "asymmetry": 0.0, "isotope": "17O", "quadrupole_coupling_size_MHz": 0.278, "highest_NQR_line_MHz": 0.083}, "N": {"Vzz_1e21_V_per_m2": 2.9, "asymmetry": 0.32, "Vzz_axis": "along c", "isotope": "14N", "quadrupole_coupling_size_MHz": 1.43, "highest_NQR_line_MHz": 1.19}}}, "structure": {"cell": {"a": 4.048, "c": 20.429}, "sites": [["Sr", "2a", 0, 0, 0], ["Sr", "4e", 0, 0, 0.1795], ["Ta", "4e", 0, 0, 0.3961], ["O", "4e", 0, 0, 0.3026], ["N", "8g", 0, 0.5, 0.088]], "relaxed_in": "r²SCAN", "starting_structure": "a calculated one from the Alexandria database"}, "ground_state": {"method": "r²SCAN", "program": "our DFT code", "energy_above_hull_meV_per_atom": 99, "magnetic_order": "none"}, "repeats": [{"of": "a calculation of field gradients", "report": ["Electric field gradients at N, by VASP in r²SCAN, for the crystal at rest. Vzz is the tensor's principal value of largest size, in 10²¹ V/m², and η its asymmetry. C_Q is the size of eQVzz/h, for ¹⁴N, which has spin 1 and Q = +20.44 mb. Every atom is held where it was in our DFT code's calculation of the field gradients.", "N: Vzz = +2.99 along c and η = 0.28, so ¹⁴N has C_Q = 1.48 MHz and its highest NQR line at 1.21 MHz.", "Vzz at other sites: Sr1 −4.90, Sr2 −8.32, Ta +54.1, O +0.43.", "Spin–orbit coupling is left out, which can move the gradients at and beside Ta.", "In our tests in r²SCAN, gradients of over 10²¹ V/m² differed between the two codes by 2.5% in the median, and by 14% or more at one site in ten.", "The number of sites follows from the structure, which the repeat holds, so it isn't checked."]}], "notes_on_the_results": {"notes": ["By Löwdin's projections, N's p orbital along the axis of Vzz holds 1.37 electrons, and the two across it 1.43 each on average. These counts move charge from anions to cations, so they compare only between sites with like neighbours, and to about 0.03 electron. In our tests an imbalance of under 0.2 electron followed the gradient poorly.", "At Sr1, Sr2, Ta and O, a coarser mesh of k-points may change the gradient by up to a quarter, or by 0.04 × 10²¹ V/m² where it is small.", "The remaining notes are on the crystal's structure and ground state.", "The ground state's bands, in r²SCAN, touch or overlap only slightly, and that functional can close a real gap."]}, "run_times": {"this_property": ["Our DFT code, r²SCAN single point with electric field gradients (11 atoms, 1,152 k-points): 9 s on 16 vCPUs (AMD EPYC).", "Our DFT code, r²SCAN single point with electric field gradients (11 atoms, 576 k-points): 15 s on 4 vCPUs (Intel Xeon).", "Our DFT code, r²SCAN single point (11 atoms, 576 k-points): 15 s on 4 vCPUs (AMD EPYC).", "Together these used 4.4 vCPU-minutes."]}}